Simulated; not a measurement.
{"formula": "K3NiO2", "space_group": "P4_2/mnm", "property": "Bader charges", "method": {"name": "r²SCAN, with Bader's analysis of the density", "program": "our DFT code", "known_error": "In our tests on over 100 crystals, our DFT code's and VASP's mean charges of an element differed by 0.01 e in the median, and by about 0.3 e at most, in perchlorates, where our DFT code's match a calculation with all the electrons."}, "notes": ["A Bader charge is not an oxidation state: in a salt it's usually smaller, and in an alloy it also counts how the atoms share the space.", "Our own script averages the atoms' charges, and gives any maximum of the density on a bond between two like atoms of a non-metal or metalloid to those atoms.", "The remaining notes are on the crystal's structure and ground state.", "r²SCAN can choose the wrong magnetic order, or give one to a crystal that really has none."], "caution": "The crystal's structure or ground state is in some doubt; see the notes after the results.", "structure": {"cell": {"a": 6.048, "c": 6.901}, "sites": [["K", "2a", 0, 0, 0], ["K", "4d", 0, 0.5, 0.25], ["Ni", "2b", 0, 0, 0.5], ["O", "4f", 0.2951, 0.2951, 0]], "relaxed_in": "r²SCAN", "starting_structure": "a calculated one from the Materials Project"}, "values": {"mean_charges_e": {"K": 0.79, "Ni": 0.28, "O": -1.32}, "mean_basin_volumes_Å3": {"K": 21.1, "Ni": 26.4, "O": 18.3}}, "ground_state": {"method": "r²SCAN", "program": "our DFT code", "energy_above_hull_meV_per_atom": 0, "magnetic_order": "ferromagnetic", "kind_of_order_is_decided_in_this_method": false}, "notes_on_the_results": {"notes": ["The remaining notes are on the crystal's structure and ground state.", "The magnetic order is undecided, since the lowest states are too close to rank with confidence.", "The gap depends on the order: in r²SCAN and on the same k-points, another state, with opposed spins and no net moment, has a gap that is 0.09 eV wider.", "Without a U, the gap in r²SCAN of a compound with moments on an open d shell can be several times too narrow."]}, "run_times": {"this_property": ["Our DFT code, r²SCAN single point with Bader charges (12 atoms, 144 k-points, spin-polarised): 29 s on 4 vCPUs (AMD EPYC)."]}}